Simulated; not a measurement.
{"material": "amorphous SiO₂/largely crystalline HfO₂ with an oxide layer of Ge, at 3.6×10¹⁴ cations/cm²", "family": "thinner and thicker dipole layers between amorphous silica and largely crystalline hafnia", "design": {"dopant": "Ge", "codopant": null, "share": 50, "cations": 4}, "added_cations_1e14_per_cm2": {"Ge": 3.63}, "method": "Learned potentials made this structure. NEP89 quenched the two films, and PET-MAD relaxed them, and then, with every mass set to 25 u, melted the middle of the stack at 5000 K, held it at 3200 K for 4.5 ps, cooled it to 1400 K in 9 ps and then to 100 K, and relaxed it. r²SCAN at 500 eV (PAW, Γ point, dipole correction) then relaxed it for up to 12 steps, towards 0.12 eV/Å. Atoms tagged 0 stayed where the potentials put them, and those tagged 2 moved as one body. The undoped stacks' and crystalline oxides' values were calculated beforehand in the DFT code, with the same PAW files. A threshold shift is the vacuum step of a blank, which is the same stack with a layer of HfO₂, less this stack's. The blank's layer has as many cations as this one. What HSE06 adds to the blank is taken from a blank with eight. No cell was tested for whether bonds still join the silica to the hafnia.", "check_against_measurements": "At this dose the method failed its check. With La, Al and Y, mean shifts from the blank were 0.165 V off, where predicting no shift gives 0.166, though the three came out in the measured order. From the stack with no layer, which wasn't the check's zero, they were 0.05 V off. The measured values were interpolated or scaled from other doses, and the other elements and quantities are unchecked at this one. No measured shift was compared for Ge.", "limits": "There is no silicon channel, gate metal or fixed charge, and the layer was put at the interface by hand. The potentials have no explicit long-range electrostatics. PET-MAD's energies favour large dipoles more than r²SCAN's do, so it probably exaggerates differences between layers. The slab's free faces can set its gap. The melt's height is fixed by an assumed volume for each oxide, which the added thickness mostly repeats.", "note": "This is one small glass. Its step scatters from glass to glass by 0.6 to 1.2 V, depending on the layer, so only the mean of many is a prediction. A state's shares are as the DFT code divides it among the atoms, and another division would give other shares.", "zero_of_the_shifts": "The blank only adds HfO₂ to HfO₂, which should shift nothing, yet its vacuum step lies 0.21 ± 0.05 V from that of the stack with no layer, for an unknown cause. So the zero of these shifts is unsure by about that much, and those from the blank were mostly more negative than the measured ones.", "threshold_shift_of_all_cells_V": {"mean": 0.013, "standard_error": 0.075, "cells": 125, "mean_from_the_stack_with_no_layer": 0.232}, "r2SCAN": {"vacuum_step_hafnia_less_silica_eV": -1.432, "slab_gap_eV": 4.214, "highest_filled_state_shares": {"Si": 0.02, "O": 0.95, "Hf": 0.03, "Ge": 0.0}, "lowest_empty_state_shares": {"Si": 0.0, "O": 0.49, "Hf": 0.29, "Ge": 0.22}, "threshold_shift_V": -0.012, "largest_force_left_eV_per_angstrom": 0.068, "dopants": {"Ge": {"effective_coordination_number": 4.2, "oxygen_bond_angstrom": 1.781, "share_of_its_oxygens_on_Si": 0.24, "share_of_its_oxygens_on_Hf": 0.76}}, "Si_O_Si_bridges": 44, "oxygens_on_one_Si": 8, "O_O_bonds": 0}, "structure_from_the_learned_potentials": {"cell_angstrom": [10.5, 10.5, 28.0], "elements": "Si O O O O O O Si O Si O O Si O Si Si O O O O O O O Si O Si Si Si O Si O O Si O Si O O O Si Si O O O O O O Si Si O O O O O O Si Si O O O O O Si Si O O O O Si O Si O Si Hf O O Hf O O Hf Hf Hf O O Hf O O Hf O O O O O O Hf Hf O O Hf O O O O O O O O Hf O O Hf O O Hf Hf O O Hf O O O O O O Hf O Hf O O O Hf O O O Hf Hf Hf Hf O O O O O Hf Hf O O O O O Ge O O Ge Ge O Ge", "tags": "111010101010111010011001010101100011111010010110000111001101001101000001211112221112221121212212111211121112221221221211222121111212212121212222111111111111", "positions_angstrom": [[7.368, 4.605, 12.206], [2.948, 1.017, 12.791], [3.416, 3.983, 15.388], [4.388, 4.452, 6.217], [3.221, 9.288, 11.392], [7.135, 4.186, 6.15], [2.698, 3.546, 12.074], [8.097, 5.47, 6.526], [7.128, 2.992, 12.29], [2.338, 1.19, 5.962], [6.706, 1.593, 9.879], [5.652, 2.505, 7.594], [5.932, 7.788, 9.699], [7.282, 6.908, 9.68], [9.386, 5.731, 14.508], [0.326, 8.301, 8.586], [8.625, 9.637, 11.675], [5.387, 7.601, 8.195], [7.51, 8.94, 7.128], [6.471, 0.439, 12.214], [4.291, 7.493, 13.368], [2.685, 3.723, 7.929], [7.8, 0.941, 7.719], [1.191, 3.344, 11.446], [9.202, 10.196, 5.573], [6.302, 1.862, 11.44], [0.176, 9.542, 5.904], [0.646, 6.174, 12.305], [9.549, 5.746, 5.825], [3.743, 2.363, 12.481], [10.161, 7.459, 11.996], [5.148, 8.707, 5.933], [6.307, 1.23, 8.366], [0.181, 9.492, 7.518], [2.152, 9.966, 10.358], [6.051, 5.534, 12.546], [9.68, 8.396, 9.678], [4.949, 7.147, 10.815], [7.343, 5.362, 9.231], [5.132, 10.328, 6.189], [8.471, 5.223, 13.23], [1.743, 5.409, 5.989], [5.978, 4.854, 8.431], [0.436, 4.803, 11.474], [0.517, 6.892, 7.796], [2.645, 0.91, 9.779], [5.491, 7.047, 12.361], [0.481, 6.482, 6.222], [0.49, 7.967, 5.436], [2.345, 2.781, 5.504], [3.814, 0.568, 5.644], [6.386, 9.27, 10.182], [1.735, 8.771, 9.316], [0.48, 2.234, 12.386], [2.765, 4.144, 6.359], [6.256, 7.944, 6.864], [7.742, 4.649, 10.611], [6.643, 8.195, 12.552], [8.501, 5.274, 8.101], [4.761, 2.287, 11.221], [6.557, 0.323, 5.526], [7.849, 10.387, 6.457], [7.017, 9.52, 11.681], [0.711, 9.962, 11.338], [1.267, 0.123, 5.332], [1.287, 2.978, 9.826], [5.297, 0.058, 7.815], [2.272, 2.344, 8.675], [1.971, 1.234, 7.545], [5.749, 4.013, 7.04], [7.004, 6.656, 6.246], [9.933, 8.858, 11.214], [9.914, 2.224, 22.233], [4.56, 0.511, 18.73], [9.543, 2.088, 17.043], [0.376, 5.752, 18.607], [9.636, 7.41, 18.18], [3.516, 3.973, 22.66], [2.073, 7.471, 21.138], [4.664, 5.721, 22.226], [2.938, 4.256, 17.25], [9.18, 7.24, 15.209], [1.657, 5.863, 17.072], [9.912, 5.723, 22.241], [5.914, 5.722, 20.641], [5.956, 0.471, 22.607], [0.426, 2.368, 18.521], [9.778, 0.571, 19.015], [8.764, 7.474, 22.668], [6.343, 3.839, 15.879], [8.767, 0.48, 22.668], [1.778, 0.296, 18.742], [8.765, 3.972, 22.663], [4.662, 9.218, 22.231], [0.343, 9.314, 18.534], [0.663, 9.216, 20.656], [7.162, 0.286, 18.964], [5.604, 9.236, 18.499], [4.515, 3.86, 18.507], [0.707, 3.975, 22.606], [7.047, 7.458, 19.078], [9.3, 4.617, 15.644], [9.72, 4.161, 18.413], [3.191, 9.22, 20.844], [0.397, 5.889, 13.888], [9.932, 10.24, 14.153], [3.057, 7.524, 17.483], [8.443, 2.224, 20.844], [0.707, 0.473, 22.606], [7.329, 7.473, 21.134], [1.385, 8.802, 16.821], [3.515, 7.471, 22.658], [9.914, 9.222, 22.243], [5.706, 5.669, 18.503], [8.442, 9.225, 20.857], [3.188, 5.722, 20.842], [8.109, 3.747, 16.965], [0.67, 2.222, 20.65], [1.701, 4.119, 19.064], [6.935, 8.789, 16.965], [0.662, 5.726, 20.654], [3.194, 2.22, 20.849], [5.956, 3.978, 22.606], [5.678, 2.123, 18.444], [3.516, 0.469, 22.662], [2.94, 0.552, 16.95], [7.2, 1.778, 17.075], [4.52, 7.526, 18.914], [4.855, 2.563, 13.663], [7.33, 0.474, 21.14], [1.978, 2.416, 17.287], [8.441, 5.724, 20.853], [5.955, 7.468, 22.602], [0.001, 8.814, 15.25], [7.327, 3.974, 21.134], [1.114, 0.627, 13.445], [4.662, 2.221, 22.238], [1.692, 7.556, 19.049], [5.916, 2.228, 20.656], [7.019, 3.891, 18.881], [0.706, 7.474, 22.616], [5.917, 9.217, 20.649], [2.078, 3.971, 21.133], [2.079, 0.47, 21.135], [9.439, 9.742, 16.937], [7.35, 5.859, 17.19], [4.253, 5.938, 17.076], [4.555, 1.819, 16.551], [1.666, 8.862, 13.823], [2.817, 8.155, 12.685], [2.132, 6.705, 11.994], [1.863, 0.628, 15.319], [8.522, 0.666, 17.676], [4.9, 3.087, 15.294], [4.025, 9.229, 16.999], [7.973, 7.487, 17.494]]}, "structure_after_r2SCAN": {"cell_angstrom": [10.5, 10.5, 28.0], "elements": "Si O O O O O O Si O Si O O Si O Si Si O O O O O O O Si O Si Si Si O Si O O Si O Si O O O Si Si O O O O O O Si Si O O O O O O Si Si O O O O O Si Si O O O O Si O Si O Si Hf O O Hf O O Hf Hf Hf O O Hf O O Hf O O O O O O Hf Hf O O Hf O O O O O O O O Hf O O Hf O O Hf Hf O O Hf O O O O O O Hf O Hf O O O Hf O O O Hf Hf Hf Hf O O O O O Hf Hf O O O O O Ge O O Ge Ge O Ge", "tags": "111010101010111010011001010101100011111010010110000111001101001101000001211112221112221121212212111211121112221221221211222121111212212121212222111111111111", "positions_angstrom": [[7.153, 4.584, 12.143], [2.611, 1.119, 12.649], [2.822, 4.073, 15.169], [4.388, 4.452, 6.217], [3.055, 9.321, 11.496], [7.135, 4.186, 6.15], [2.499, 3.626, 11.856], [8.097, 5.47, 6.526], [6.88, 2.985, 12.297], [2.338, 1.19, 5.962], [6.637, 1.572, 9.897], [5.652, 2.505, 7.594], [5.847, 7.756, 9.713], [7.207, 6.878, 9.755], [9.156, 5.778, 14.366], [0.326, 8.301, 8.586], [8.438, 9.642, 11.529], [5.387, 7.601, 8.195], [7.51, 8.94, 7.128], [6.283, 0.422, 12.218], [4.114, 7.472, 13.364], [2.685, 3.723, 7.929], [7.8, 0.941, 7.719], [0.985, 3.478, 11.24], [9.202, 10.196, 5.573], [6.122, 1.835, 11.422], [0.176, 9.542, 5.904], [0.464, 6.198, 12.229], [9.549, 5.746, 5.825], [3.483, 2.416, 12.319], [10.007, 7.53, 12.024], [5.148, 8.707, 5.933], [6.307, 1.23, 8.366], [0.181, 9.492, 7.518], [2.061, 10.0, 10.395], [5.846, 5.521, 12.475], [9.642, 8.354, 9.639], [4.795, 7.156, 10.784], [7.329, 5.355, 9.227], [5.132, 10.328, 6.189], [8.263, 5.227, 13.113], [1.743, 5.409, 5.989], [5.978, 4.854, 8.431], [0.265, 4.945, 11.223], [0.517, 6.892, 7.796], [2.574, 0.933, 9.802], [5.304, 7.048, 12.339], [0.481, 6.482, 6.222], [0.49, 7.967, 5.436], [2.345, 2.781, 5.504], [3.814, 0.568, 5.644], [6.222, 9.262, 10.168], [1.7, 8.79, 9.352], [0.175, 2.456, 12.208], [2.765, 4.144, 6.359], [6.256, 7.944, 6.864], [7.631, 4.565, 10.582], [6.469, 8.193, 12.539], [8.501, 5.274, 8.101], [4.581, 2.237, 11.137], [6.557, 0.323, 5.526], [7.849, 10.387, 6.457], [6.841, 9.514, 11.661], [0.55, 10.017, 11.293], [1.267, 0.123, 5.332], [1.141, 2.968, 9.688], [5.297, 0.058, 7.815], [2.272, 2.344, 8.675], [1.971, 1.234, 7.545], [5.749, 4.013, 7.04], [7.004, 6.656, 6.246], [9.782, 8.882, 11.163], [9.206, 2.375, 22.038], [3.892, 0.671, 18.544], [8.954, 2.24, 16.843], [-0.277, 5.891, 18.402], [8.986, 7.586, 18.008], [2.808, 4.124, 22.464], [1.365, 7.622, 20.943], [3.956, 5.872, 22.03], [2.294, 4.402, 17.018], [8.998, 7.337, 14.879], [1.017, 6.017, 16.872], [9.204, 5.874, 22.046], [5.206, 5.873, 20.446], [5.248, 0.622, 22.412], [-0.201, 2.502, 18.333], [9.094, 0.721, 18.839], [8.056, 7.625, 22.473], [5.71, 4.044, 15.825], [8.059, 0.631, 22.472], [1.099, 0.489, 18.599], [8.057, 4.123, 22.468], [3.954, 9.37, 22.036], [-0.32, 9.479, 18.353], [-0.045, 9.368, 20.461], [6.482, 0.445, 18.753], [4.948, 9.392, 18.305], [3.854, 4.001, 18.291], [-0.001, 4.126, 22.411], [6.359, 7.614, 18.894], [8.857, 4.797, 15.593], [9.053, 4.293, 18.296], [2.483, 9.371, 20.649], [0.178, 5.724, 13.76], [9.611, 10.31, 13.797], [2.429, 7.668, 17.314], [7.735, 2.375, 20.649], [-0.001, 0.624, 22.411], [6.621, 7.624, 20.939], [0.84, 9.048, 16.716], [2.807, 7.622, 22.463], [9.206, 9.374, 22.048], [5.054, 5.784, 18.282], [7.734, 9.376, 20.662], [2.48, 5.873, 20.647], [7.54, 3.909, 16.805], [-0.038, 2.373, 20.455], [1.042, 4.278, 18.848], [6.321, 8.955, 16.787], [-0.046, 5.877, 20.459], [2.486, 2.371, 20.654], [5.248, 4.129, 22.411], [5.047, 2.268, 18.238], [2.808, 0.62, 22.467], [2.326, 0.678, 16.822], [6.608, 1.945, 16.882], [3.86, 7.659, 18.727], [4.508, 2.678, 13.554], [6.622, 0.625, 20.944], [1.37, 2.546, 17.106], [7.733, 5.876, 20.658], [5.247, 7.619, 22.407], [-0.342, 8.972, 15.01], [6.619, 4.126, 20.939], [0.733, 0.845, 13.221], [3.954, 2.372, 22.043], [1.015, 7.686, 18.858], [5.208, 2.379, 20.46], [6.356, 4.047, 18.694], [-0.002, 7.625, 22.421], [5.209, 9.368, 20.454], [1.37, 4.122, 20.938], [1.371, 0.621, 20.94], [8.857, 9.918, 16.704], [6.76, 6.027, 17.013], [3.614, 6.078, 16.867], [3.962, 1.935, 16.371], [1.44, 8.76, 13.894], [2.617, 8.149, 12.741], [1.958, 6.729, 11.978], [1.337, 0.75, 15.129], [7.905, 0.808, 17.454], [4.337, 3.226, 15.161], [3.428, 9.362, 16.824], [7.321, 7.656, 17.366]]}, "run_times": ["melt and quench of 2 cells with the learned potential PET-MAD, 64 runs (156 atoms): 2,518 to 5,607 s each on 4 vCPUs (AMD EPYC, Intel Xeon).", "r²SCAN relaxation, 128 runs (156 atoms): 89 to 1,239 s each on 16 vCPUs (AMD EPYC, Intel Xeon).", "HSE06 single point, 3 runs (156 atoms): 444 to 1,556 s each on 16 vCPUs (AMD EPYC, Intel Xeon)."]}